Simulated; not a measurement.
{"formula": "MgZn4Se5", "space_group": "P3m1", "property": "Seebeck coefficient against doping and temperature", "of": {"carriers": "electrons"}, "method": {"name": "Boltzmann equation at a constant relaxation time, on HSE06's bands with spin–orbit coupling, as our own script fitted them to its levels and r²SCAN's", "program": "The DFT code and BoltzTraP2 26.3.1", "known_error": "In our only tests with gaps over 1 eV in r²SCAN, on three oxides and TiCoSb, whose gaps reach 2.2 eV, it fell short of all 14 measured coefficients, typically by a third. Our checks add no k-points between the lines that a note describes, so a value can occasionally be off by several times what they show, above all where many bands cross near an edge, as in a supercell."}, "notes": ["Each mass is that of one parabolic band with as many electrons and the same conductivity or Seebeck coefficient.", "The values without an axis are for grains of all orientations side by side.", "While one sign of carrier conducts, the coefficient depends on how the relaxation time changes with energy, and not on its length. The second set of values has scattering in proportion to the density of states, which in doped crystals missed measurements by more, nearly always falling short, and sometimes had the wrong sign.", "The highest power factor is sought among the dopings of 10¹⁷ to 10²¹ per cm³ that give the coefficient the carriers' own sign, and leave the Fermi level within 0.5 eV of the gap.", "Doping only moves the Fermi level in the static crystal's bands, which is crude at 10²¹ per cm³. Phonon drag and polarons are left out, and whether the crystal can be so doped or so heated isn't calculated.", "The remaining notes are on the crystal's structure and ground state.", "The gap in r²SCAN is typically 20 to 30% too narrow, by our tests."], "values": {"net_doping_per_cm3": [1e+18, 1e+19, 1e+20, 1e+21], "seebeck_coefficient_microvolt_per_K": {"300 K": [-250, -89, -25, null], "600 K": [-335, -152, -49, null], "900 K": [-389, -201, -71, null]}, "seebeck_coefficient_with_scattering_by_density_of_states_microvolt_per_K": {"300 K": [-205, -57, -9, null], "600 K": [-286, -109, -19, null], "900 K": [-336, -150, -29, null]}, "seebeck_coefficient_by_axis_microvolt_per_K": {"a": {"300 K": [-251, -92, -24, null], "600 K": [-340, -158, -47, null], "900 K": [-394, -206, -70, null]}, "c": {"300 K": [-248, -81, -28, null], "600 K": [-324, -138, -53, null], "900 K": [-377, -190, null, null]}}, "conductivity_over_relaxation_time_1e18_per_ohm_m_s": {"300 K": [0.18, 1.7, 12, null], "600 K": [0.17, 1.6, 12, null], "900 K": [0.16, 1.5, 12, null]}, "conductivity_over_relaxation_time_by_axis_1e18_per_ohm_m_s": {"a": {"300 K": [0.18, 1.7, 13, null], "600 K": [0.17, 1.7, 13, null], "900 K": [0.16, 1.6, 13, null]}, "c": {"300 K": [0.18, 1.7, 10, null], "600 K": [0.16, 1.4, 10, null], "900 K": [0.14, 1.3, null, null]}}, "fermi_level_above_the_conduction_band_bottom_eV": {"300 K": [0.0, 0.1, 0.45, null], "600 K": [-0.07, 0.08, 0.44, null], "900 K": [-0.16, 0.05, 0.43, null]}, "conductivity_mass_in_electron_masses": {"300 K": [0.15, 0.17, 0.23, null], "600 K": [0.17, 0.18, 0.23, null], "900 K": [0.18, 0.19, 0.24, null]}, "seebeck_mass_in_electron_masses": {"300 K": [0.15, 0.15, 0.18, null], "600 K": [0.15, 0.14, 0.18, null], "900 K": [0.15, 0.15, 0.18, null]}, "highest_power_factor_over_relaxation_time_1e10_W_per_m_K2_s": {"300 K": 1.5, "600 K": 3.7, "900 K": null}, "doping_at_that_power_factor_per_cm3": {"300 K": 4e+18, "600 K": 1e+19, "900 K": null}, "seebeck_coefficient_at_that_power_factor_microvolt_per_K": {"300 K": -140, "600 K": -147, "900 K": null}, "gap_of_these_bands_eV": 2.38}, "structure": {"cell": {"a": 4.038, "c": 33.209}, "sites": [["Mg", "1a", 0, 0, 0], ["Mg", "1a", 0, 0, 0.2048], ["Zn", "1a", 0, 0, 0.4056], ["Zn", "1a", 0, 0, 0.6024], ["Zn", "1a", 0, 0, 0.7991], ["Zn", "1b", "1/3", "2/3", 0.1023], ["Zn", "1b", "1/3", "2/3", 0.3072], ["Zn", "1b", "1/3", "2/3", 0.504], ["Zn", "1b", "1/3", "2/3", 0.7008], ["Zn", "1b", "1/3", "2/3", 0.8974], ["Se", "1a", 0, 0, 0.1271], ["Se", "1a", 0, 0, 0.3315], ["Se", "1a", 0, 0, 0.5283], ["Se", "1a", 0, 0, 0.7251], ["Se", "1a", 0, 0, 0.9222], ["Se", "1b", "1/3", "2/3", 0.0285], ["Se", "1b", "1/3", "2/3", 0.2334], ["Se", "1b", "1/3", "2/3", 0.4299], ["Se", "1b", "1/3", "2/3", 0.6267], ["Se", "1b", "1/3", "2/3", 0.8234]], "relaxed_in": "r²SCAN", "starting_structure": "a calculated one from the Alexandria database"}, "ground_state": {"method": "r²SCAN", "program": "dft", "energy_above_hull_meV_per_atom": 14, "magnetic_order": "none"}, "notes_on_the_results": {"notes": ["The bands are r²SCAN's, corrected by a fit to HSE06's own levels at 27 k-points. Near the edges the fit misses a point that is left out of it by about 2 meV, on average.", "The bands have a gap of 2.38 eV, against a gap of 1.87 eV in r²SCAN with spin–orbit coupling.", "The sums count the calculated bands' states within 1.2 eV of the band edges, with BoltzTraP2's limit on the Fermi function's argument (fd._FD_XMAX) set to 60. For the second set, our script finds the mean squared velocity at each energy in bins of 0.005 meV, on up to eight randomly shifted k-meshes.", "BoltzTraP2 interpolated the bands from 199 k-points that symmetry leaves distinct, and misses further points near the edges by about 1 meV. The crystal's lattice planes lie up to 33.2 Å apart, so each k-point near a band edge was put on a line of 16 across the zone, at right angles to those planes. As a check, the sums were repeated with lines of half as many, and with a Fourier series that is smoother from one line to the next, each time with other random shifts. That changes the given tables of Seebeck coefficients and conductivities by 5% or less, with a coefficient's size taken as at least 86 μV/K and at most 500. Any that it changes by over 5%, or doesn't give, is null, as is an axis's coefficient wherever its conductivity is. So is any mass or power factor that rests on one, or itself changes by over 10%, or whose best doping isn't settled.", "A Seebeck coefficient is also null where the Fermi level would lie over 0.5 eV beyond the gap, which wasn't calculated."]}, "run_times": {"this_property": ["r²SCAN+SOC single point with band energies, 5 runs (20 atoms, 36 k-points): from 21 s (bands at 3 k-points) to 62 s (bands at 31 k-points) on 16 vCPUs (AMD EPYC), summing to 3.2 min.", "Gaussian-process model of a hybrid's correction to the bands, 3 runs: 2 s each on 4 vCPUs (AMD EPYC), summing to 6 s.", "HSE06+SOC single point with band energies, 4 runs (20 atoms, 16 k-points, light settings): from 6.0 min to 10 min (both of those: bands at 6 k-points) on 32 vCPUs (AMD EPYC), summing to 31 min.", "r²SCAN+SOC single point with band energies, 3 runs (20 atoms, 36 k-points): from 85 s to 4.1 min (both of those: bands at 56 k-points) on 16 vCPUs (Intel Xeon), summing to 8.8 min.", "BoltzTraP2, band interpolation and Boltzmann transport, 3 runs (20 atoms, 56 bands): from 59 s (107 irreducible k-points) to 4.7 min (199 irreducible k-points) on 4 vCPUs (AMD EPYC), summing to 8.8 min.", "Together these used 20 vCPU-hours."]}}